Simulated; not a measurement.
{"material": "amorphous SiO₂/largely crystalline HfO₂ with an oxide layer of 50% Li and 50% Mg", "family": "dipole layers between amorphous silica and largely crystalline hafnia", "design": {"dopant": "Li", "codopant": "Mg", "share": 50}, "added_cations_1e14_per_cm2": {"Li": 3.63, "Mg": 3.63}, "method": "Learned potentials made this structure. NEP89 quenched the two films, and PET-MAD relaxed them, and then, with every mass set to 25 u, melted the middle of the stack at 5000 K, held it at 3200 K for 4.5 ps, cooled it to 1400 K in 9 ps and then to 100 K, and relaxed it. r²SCAN at 500 eV (PAW, Γ point, dipole correction) then relaxed it for up to 12 steps, towards 0.12 eV/Å. Atoms tagged 0 stayed where the potentials put them, and those tagged 2 moved as one body. The undoped stacks' and crystalline oxides' values were calculated beforehand in the DFT code, with the same PAW files. A threshold shift is the vacuum step of a blank, which is the same stack with a layer of HfO₂, less this stack's.", "check_against_measurements": "This method missed its check: for six elements, differences between mean shifts were 0.32 V off, where 0.25 was allowed and predicting no change gives 0.44. That supports a large change's direction, and not its size. The other quantities are unchecked. No measured shift was compared for Li.", "limits": "There is no silicon channel, gate metal or fixed charge, and the layer was put at the interface by hand. The potentials have no explicit long-range electrostatics. PET-MAD's energies favour large dipoles more than r²SCAN's do, so it probably exaggerates differences between layers. The slab's free faces can set its gap. The melt's height is fixed by an assumed volume for each oxide, which the added thickness mostly repeats.", "note": "This is one small glass. Its step scatters from glass to glass by 0.6 to 1.2 V, depending on the layer, so only the mean of many is a prediction. A state's shares are as the DFT code divides it among the atoms, and another division would give other shares.", "zero_of_the_shifts": "The blank only adds HfO₂ to HfO₂, which should shift nothing, yet its vacuum step lies 0.26 ± 0.05 V from that of the stack with no layer, for an unknown cause. So the zero of these shifts is unsure by about that much, and those from the blank were mostly more negative than the measured ones.", "threshold_shift_of_all_cells_V": {"mean": -0.678, "standard_error": 0.085, "cells": 128, "mean_from_the_stack_with_no_layer": -0.414}, "r2SCAN": {"vacuum_step_hafnia_less_silica_eV": 0.116, "slab_gap_eV": 3.802, "highest_filled_state_shares": {"O": 0.96, "Si": 0.0, "Hf": 0.04, "Mg": 0.0, "Li": 0.0}, "lowest_empty_state_shares": {"O": 0.61, "Si": 0.13, "Hf": 0.18, "Mg": 0.04, "Li": 0.03}, "threshold_shift_V": -1.756, "largest_force_left_eV_per_angstrom": 0.095, "dopants": {"Li": {"effective_coordination_number": 3.02, "oxygen_bond_angstrom": 1.966, "share_of_its_oxygens_on_Si": 0.58, "share_of_its_oxygens_on_Hf": 0.67}, "Mg": {"effective_coordination_number": 3.98, "oxygen_bond_angstrom": 1.989, "share_of_its_oxygens_on_Si": 0.75, "share_of_its_oxygens_on_Hf": 0.5}}, "Si_O_Si_bridges": 40, "oxygens_on_one_Si": 16, "O_O_bonds": 0}, "HSE06_on_that_structure": {"vacuum_step_hafnia_less_silica_eV": 0.083, "slab_gap_eV": 4.769}, "structure_from_the_learned_potentials": {"cell_angstrom": [10.5, 10.5, 28.0], "elements": "O O Si O Si O Si O O O O Si O Si O O Si O O O O O O Si O O O O Si O O O Si Si Si O O Si O O Si O Si O O Si Si O O Si O Si Si O Si Si O O O O O O O O O O O Si O O Si Si O O Hf Hf O O O Hf Hf O O O O Hf Hf O Hf O Hf Hf O O O O O O O Hf Hf O O O O O O O O O Hf Hf O O O Hf Hf O O Hf O Hf O O O O Hf O Hf Hf O Hf Hf O O O O O Hf O Hf O O O Mg O O Li O O Mg O Mg O Li Li Li Mg", "tags": "00001100111011010101000000110000100001011011001110101111010001100100101011122122111212212221211121221111211112211212122221222111222112221212122111111111111111", "positions_angstrom": [[2.664, 7.051, 7.678], [5.564, 3.476, 8.15], [6.219, 0.589, 7.18], [2.446, 10.055, 9.09], [4.417, 4.0, 12.137], [7.547, 9.954, 10.374], [6.163, 3.412, 6.649], [1.375, 8.033, 5.645], [9.403, 8.911, 12.126], [6.575, 6.433, 10.18], [0.328, 1.62, 12.481], [8.824, 4.387, 7.467], [5.018, 5.517, 12.126], [6.283, 1.654, 12.42], [7.292, 1.156, 8.292], [3.15, 8.012, 13.704], [5.41, 6.345, 6.156], [4.027, 7.005, 10.09], [6.736, 7.254, 5.846], [0.29, 0.055, 10.242], [0.376, 8.959, 7.897], [8.032, 5.595, 8.147], [9.531, 3.603, 8.707], [0.558, 3.048, 8.729], [3.46, 4.846, 8.728], [6.916, 9.828, 6.445], [6.968, 2.436, 16.207], [6.633, 1.96, 10.833], [0.179, 8.973, 6.298], [4.008, 6.889, 5.462], [3.392, 2.081, 8.75], [5.607, 4.732, 5.832], [9.906, 5.339, 13.037], [7.649, 8.38, 6.637], [3.836, 6.4, 8.605], [9.908, 4.815, 6.326], [5.872, 1.86, 6.182], [0.009, 1.477, 10.912], [5.21, 6.528, 7.754], [0.901, 8.173, 10.345], [10.134, 3.347, 16.858], [7.77, 8.082, 8.247], [5.294, 6.786, 11.131], [9.033, 7.039, 10.214], [9.162, 8.438, 5.999], [3.307, 0.58, 8.127], [7.804, 6.81, 9.205], [9.643, 2.727, 15.422], [0.131, 6.534, 12.13], [0.934, 4.253, 6.221], [0.706, 4.889, 13.867], [4.21, 3.451, 9.013], [7.584, 0.946, 9.92], [0.221, 8.408, 14.267], [0.984, 9.436, 9.325], [9.392, 9.159, 13.813], [0.987, 2.714, 5.599], [4.39, 3.476, 10.609], [1.383, 4.032, 7.75], [1.86, 5.415, 5.588], [4.829, 0.07, 7.876], [0.934, 2.703, 10.251], [8.986, 1.746, 10.417], [2.594, 0.757, 6.672], [7.766, 3.491, 6.668], [7.561, 1.756, 13.439], [0.278, 0.039, 5.792], [2.464, 6.873, 6.058], [7.889, 8.595, 14.096], [0.528, 1.597, 7.981], [10.09, 7.734, 11.201], [1.073, 1.298, 6.451], [9.187, 7.365, 16.598], [2.971, 3.982, 12.842], [7.748, 6.79, 15.411], [2.325, 8.574, 22.118], [0.854, 8.576, 20.724], [9.302, 4.12, 12.186], [8.825, 8.585, 20.517], [2.327, 1.572, 22.117], [8.722, 8.359, 18.337], [9.817, 10.041, 18.802], [3.61, 9.312, 16.356], [1.179, 10.325, 22.538], [0.303, 2.123, 17.669], [2.326, 5.07, 22.115], [10.242, 3.323, 21.002], [1.996, 6.563, 15.68], [7.579, 5.075, 22.102], [3.624, 6.822, 22.488], [4.989, 6.824, 21.012], [3.42, 0.888, 15.459], [3.622, 10.323, 22.493], [2.261, 10.497, 18.826], [4.992, 9.398, 18.54], [3.242, 0.512, 13.5], [8.826, 1.574, 20.52], [4.186, 4.813, 15.441], [0.857, 5.072, 20.719], [4.986, 10.324, 21.014], [0.769, 0.23, 17.688], [10.098, 6.915, 18.914], [5.869, 7.562, 15.661], [2.649, 6.773, 18.487], [3.571, 8.578, 20.532], [5.858, 3.939, 18.536], [0.876, 4.482, 16.693], [2.093, 2.454, 14.883], [1.512, 0.097, 15.769], [6.101, 8.575, 20.718], [4.99, 3.323, 21.012], [2.25, 4.428, 15.047], [8.698, 5.91, 13.938], [6.103, 1.572, 20.725], [7.648, 9.792, 16.913], [10.244, 6.824, 21.0], [3.079, 8.755, 18.471], [8.876, 6.827, 22.47], [6.433, 10.322, 22.536], [7.578, 8.575, 22.104], [8.829, 5.076, 20.517], [7.552, 0.842, 15.376], [1.179, 3.324, 22.538], [8.874, 10.327, 22.48], [3.575, 1.571, 20.531], [5.609, 0.205, 15.344], [1.95, 8.527, 15.205], [1.206, 8.541, 17.265], [7.58, 1.573, 22.108], [10.241, 10.327, 21.005], [3.623, 3.319, 22.488], [5.481, 3.68, 16.603], [5.705, 9.21, 16.701], [6.103, 5.075, 20.718], [6.434, 3.327, 22.533], [1.181, 6.821, 22.533], [7.028, 5.245, 16.534], [8.874, 3.326, 22.473], [1.01, 6.481, 17.516], [3.575, 5.07, 20.531], [7.508, 5.084, 18.563], [0.857, 1.575, 20.723], [6.435, 6.826, 22.531], [7.212, 7.065, 18.645], [9.312, 2.631, 13.457], [5.526, 8.083, 12.003], [9.369, 0.157, 14.444], [0.419, 1.295, 14.887], [5.799, 0.14, 12.537], [9.105, 4.09, 17.87], [7.124, 9.202, 12.092], [5.319, 2.882, 12.907], [2.224, 2.109, 12.938], [4.122, 2.252, 16.67], [4.383, 6.686, 14.862], [1.933, 6.728, 12.856], [8.5, 3.609, 10.622], [4.289, 9.432, 12.9]]}, "structure_after_r2SCAN": {"cell_angstrom": [10.5, 10.5, 28.0], "elements": "O O Si O Si O Si O O O O Si O Si O O Si O O O O O O Si O O O O Si O O O Si Si Si O O Si O O Si O Si O O Si Si O O Si O Si Si O Si Si O O O O O O O O O O O Si O O Si Si O O Hf Hf O O O Hf Hf O O O O Hf Hf O Hf O Hf Hf O O O O O O O Hf Hf O O O O O O O O O Hf Hf O O O Hf Hf O O Hf O Hf O O O O Hf O Hf Hf O Hf Hf O O O O O Hf O Hf O O O Mg O O Li O O Mg O Mg O Li Li Li Mg", "tags": "00001100111011010101000000110000100001011011001110101111010001100100101011122122111212212221211121221111211112211212122221222111222112221212122111111111111111", "positions_angstrom": [[2.664, 7.051, 7.678], [5.564, 3.476, 8.15], [6.219, 0.589, 7.18], [2.446, 10.055, 9.09], [4.433, 3.882, 12.146], [7.59, 9.914, 10.359], [6.163, 3.412, 6.649], [1.375, 8.033, 5.645], [9.479, 8.812, 12.136], [6.566, 6.381, 10.168], [0.323, 1.507, 12.454], [8.824, 4.387, 7.467], [4.97, 5.428, 12.111], [6.273, 1.53, 12.348], [7.292, 1.156, 8.292], [3.079, 7.793, 13.669], [5.41, 6.345, 6.156], [4.035, 6.985, 10.096], [6.736, 7.254, 5.846], [0.27, 0.021, 10.215], [0.376, 8.959, 7.897], [8.032, 5.595, 8.147], [9.531, 3.603, 8.707], [0.558, 3.048, 8.729], [3.46, 4.846, 8.728], [6.916, 9.828, 6.445], [6.962, 1.988, 15.948], [6.627, 1.907, 10.78], [0.179, 8.973, 6.298], [4.008, 6.889, 5.462], [3.392, 2.081, 8.75], [5.607, 4.732, 5.832], [9.96, 5.224, 13.003], [7.649, 8.38, 6.637], [3.836, 6.4, 8.605], [9.908, 4.815, 6.326], [5.872, 1.86, 6.182], [0.009, 1.444, 10.889], [5.21, 6.528, 7.754], [0.924, 8.124, 10.312], [10.134, 3.138, 16.778], [7.77, 8.082, 8.247], [5.289, 6.707, 11.144], [9.025, 7.029, 10.202], [9.162, 8.438, 5.999], [3.307, 0.58, 8.127], [7.796, 6.802, 9.206], [9.696, 2.839, 15.265], [0.175, 6.374, 12.01], [0.934, 4.253, 6.221], [0.804, 4.876, 13.825], [4.21, 3.451, 9.013], [7.607, 0.905, 9.9], [0.102, 8.138, 14.329], [0.993, 9.411, 9.327], [9.402, 9.038, 13.81], [0.987, 2.714, 5.599], [4.412, 3.422, 10.6], [1.383, 4.032, 7.75], [1.86, 5.415, 5.588], [4.829, 0.07, 7.876], [0.935, 2.677, 10.241], [8.99, 1.721, 10.382], [2.594, 0.757, 6.672], [7.766, 3.491, 6.668], [7.597, 1.407, 13.289], [0.278, 0.039, 5.792], [2.464, 6.873, 6.058], [7.815, 8.664, 14.032], [0.528, 1.597, 7.981], [10.134, 7.645, 11.185], [1.073, 1.298, 6.451], [9.116, 7.08, 16.57], [3.001, 3.755, 12.856], [7.714, 6.519, 15.362], [2.085, 8.188, 22.105], [0.615, 8.191, 20.711], [9.336, 3.964, 12.226], [8.586, 8.199, 20.504], [2.087, 1.186, 22.104], [8.568, 8.041, 18.324], [9.647, 9.706, 18.794], [3.509, 8.903, 16.395], [0.94, 9.939, 22.525], [0.174, 1.729, 17.359], [2.086, 4.684, 22.102], [10.003, 2.937, 20.989], [2.03, 6.295, 15.761], [7.34, 4.689, 22.089], [3.384, 6.436, 22.474], [4.749, 6.438, 20.999], [3.359, 0.593, 15.485], [3.383, 9.937, 22.48], [2.085, 10.194, 18.782], [4.824, 9.127, 18.589], [3.228, 0.323, 13.53], [8.586, 1.188, 20.507], [4.201, 4.515, 15.404], [0.618, 4.686, 20.706], [4.747, 9.938, 21.001], [0.598, -0.161, 17.633], [9.864, 6.521, 18.889], [5.838, 7.237, 15.628], [2.461, 6.478, 18.549], [3.332, 8.192, 20.519], [5.963, 3.633, 18.35], [0.933, 4.206, 16.743], [2.08, 2.234, 14.939], [1.48, -0.223, 15.752], [5.862, 8.189, 20.705], [4.75, 2.937, 20.998], [2.247, 4.216, 15.066], [8.724, 5.908, 13.79], [5.864, 1.186, 20.712], [7.512, 9.435, 16.867], [10.005, 6.438, 20.987], [2.914, 8.455, 18.478], [8.637, 6.441, 22.457], [6.194, 9.936, 22.523], [7.339, 8.189, 22.09], [8.59, 4.69, 20.504], [7.412, 0.306, 15.202], [0.939, 2.938, 22.525], [8.635, 9.941, 22.467], [3.336, 1.185, 20.518], [5.442, -0.292, 15.264], [1.882, 8.212, 15.189], [1.039, 8.234, 17.259], [7.341, 1.187, 22.094], [10.001, 9.941, 20.992], [3.384, 2.934, 22.474], [5.577, 3.332, 16.438], [5.574, 8.821, 16.761], [5.864, 4.689, 20.704], [6.194, 2.942, 22.52], [0.942, 6.435, 22.52], [7.151, 4.893, 16.364], [8.634, 2.94, 22.46], [0.875, 6.182, 17.534], [3.336, 4.684, 20.518], [7.522, 4.818, 18.468], [0.618, 1.189, 20.71], [6.196, 6.44, 22.518], [7.008, 6.777, 18.473], [9.262, 2.422, 13.45], [5.564, 7.97, 12.049], [9.426, 0.009, 14.531], [0.397, 1.222, 15.124], [5.67, 0.058, 12.412], [9.158, 3.806, 17.885], [7.1, 9.168, 12.053], [5.439, 2.832, 12.889], [2.204, 1.896, 12.997], [4.212, 1.924, 16.622], [4.312, 6.404, 14.942], [1.991, 6.414, 12.755], [8.408, 3.532, 10.708], [4.314, 9.255, 13.016]]}, "run_times": ["melt and quench of 2 cells with the learned potential PET-MAD, 64 runs (158 atoms): 2,810 to 4,881 s each on 4 vCPUs (AMD EPYC, Intel Xeon).", "r²SCAN relaxation, 128 runs (158 atoms): 86 to 916 s each on 16 vCPUs (AMD EPYC, Intel Xeon).", "HSE06 single point, 4 runs (158 atoms): 367 to 1,049 s each on 16 vCPUs (AMD EPYC, Intel Xeon)."]}